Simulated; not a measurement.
{"formula": "HfCuSiP", "space_group": "P4/nmm", "property": "relaxed structure and formation energy", "method": {"name": "r²SCAN", "program": "dft", "known_error": "On compounds other than oxides and halides in our tests, it missed measured formation enthalpies by 0.06 eV per atom and volumes by 1.6% on average. Its competing phases and elements may have used any of our builds. Put on one zero, their energies agreed within 0.13 meV per atom in nine of ten, but about one magnetic run in fifty ended in another state."}, "notes": ["A learned potential took the relaxation's first steps, and DFT finished it. No distortion of lower symmetry was looked for, except any that an order of spins or orbitals brings, so the crystal may be unstable against one.", "The values with spin–orbit coupling rest on a further run, with no atom moved. All the others leave it out.", "The hull is built from a list of measured and predicted phases of these elements, in the same method. Most of those were relaxed by a learned potential and then loosely by DFT, which in a few left the potential's cell as it was.", "In our tests the cohesive energies of 22 transition metals missed by 0.4 eV per atom on average, and a compound carries its elements' errors in proportion.", "The states at the Fermi level are averaged over about 0.1 eV.", "Our list of phases has no other structure of this formula, so none was compared."], "structure": {"origin_choice": 2, "cell": {"a": 3.55, "c": 9.45}, "sites": [["Hf", "2c", 0.25, 0.25, 0.2735], ["Cu", "2a", 0.75, 0.25, 0], ["Si", "2b", 0.75, 0.25, 0.5], ["P", "2c", 0.25, 0.25, 0.8272]], "relaxed_in": "r²SCAN", "before_relaxation": {"source": "a calculated one from the Alexandria database", "space_group": "P4/nmm", "origin_choice": 2, "cell": {"a": 3.567, "c": 9.473}, "sites": [["Hf", "2c", 0.25, 0.25, 0.2729], ["Cu", "2a", 0.75, 0.25, 0], ["Si", "2b", 0.75, 0.25, 0.5], ["P", "2c", 0.25, 0.25, 0.8249]]}}, "values": {"formation_energy_eV_per_atom": -0.709, "energy_above_hull_meV_per_atom": 35, "cohesive_energy_eV_per_atom": 5.29, "band_gap_eV": 0.0, "states_at_fermi_level_per_eV_per_atom": 0.14, "unenhanced_sommerfeld_coefficient_mJ_per_K2_per_mol_of_atoms": 0.34, "density_g_per_cm3": 8.39, "volume_Å3_per_atom": 14.89, "magnetic_order": "none", "formation_energy_with_spin_orbit_eV_per_atom": -0.706, "band_gap_with_spin_orbit_eV": 0.0, "states_at_fermi_level_with_spin_orbit_per_eV_per_atom": 0.14, "dimensions_of_bonding": 3, "is_polar": false, "nearest_neighbours_Å": {"Cu–P": 2.41, "Si–Si": 2.51, "Hf–P": 2.68}, "neighbours": {"Hf": "4 P at 2.68 Å, 4 Si at 2.78 Å, 4 Cu at 3.14 Å and 4 Hf at 3.55 Å", "Cu": "4 P at 2.41 Å, 4 Cu at 2.51 Å and 4 Hf at 3.14 Å [CuP₄ tetrahedron, angles 95 to 117°]", "Si": "4 Si at 2.51 Å and 4 Hf at 2.78 Å", "P": "4 Cu at 2.41 Å and 4 Hf at 2.68 Å"}, "lowest_mixture_of_other_formulas": [{"formula": "HfP", "space_group": "P6_3/mmc", "share_of_atoms": 0.5, "formation_energy_eV_per_atom": -1.437, "structure_is_from": "the Materials Project"}, {"formula": "Cu4Si", "space_group": "P2_13", "share_of_atoms": 0.312, "formation_energy_eV_per_atom": -0.081, "structure_is_from": "our own calculations"}, {"formula": "Si", "share_of_atoms": 0.188}], "energy_above_that_mixture_meV_per_atom": 35}, "notes_on_the_results": {"notes": ["Through its 4 P, Hf shares edges with 4 Hf and 4 Cu, and corners with 4 Hf (Hf–P–Hf 138°) and 8 Cu. Through its 4 P, Cu shares edges with 4 Hf and 4 Cu, and corners with 8 Hf and 4 Cu (Cu–P–Cu 95°). That count leaves out Si.", "The formation energy is relative to hcp Hf, fcc Cu, diamond Si and black P (measured enthalpies usually start from red P or else from white P, which lies higher).", "No lower state came from starting with parallel spins.", "Its electrons could fill whole bands, but these overlap the next by at least 0.75 eV."]}, "run_times": {"relaxation_and_ground_state": ["The learned potential PET-MAD, first guess at the structure, which DFT may not use (8 atoms): 12 s on 4 vCPUs (AMD EPYC).", "r²SCAN single point, 5 runs (8 atoms): from 8 s (256 k-points, light settings) to 13 s (726 k-points) on 4 vCPUs, summing to 54 s.", "r²SCAN relaxation (8 atoms, 324 k-points, 6 steps): 17 s on 4 vCPUs (AMD EPYC).", "r²SCAN single point with band energies, 3 runs (8 atoms, 384 k-points): from 12 s (bands at 40 k-points) to 19 s (bands at 186 k-points) on 4 vCPUs, summing to 46 s.", "r²SCAN single point with band energies (8 atoms, 384 k-points, bands at 559 k-points): 11 s on 16 vCPUs (AMD EPYC).", "r²SCAN single point with density of states (8 atoms, 144 k-points, 1,152-point k-mesh for the density of states): 15 s on 4 vCPUs (AMD EPYC).", "r²SCAN+SOC single point with density of states (8 atoms, 144 k-points, 1,152-point k-mesh for the density of states): 13 s on 16 vCPUs (AMD EPYC).", "Together these used 16 vCPU-minutes."]}}